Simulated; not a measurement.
{"formula": "YCu4P3", "space_group": "P4/nmm", "property": "Bader charges", "method": {"name": "r²SCAN, with Bader's analysis of the density", "program": "our DFT code", "known_error": "In our tests on over 100 crystals, our DFT code's and VASP's mean charges of an element differed by 0.01 e in the median, and by about 0.3 e at most, in perchlorates, where our DFT code's match a calculation with all the electrons."}, "notes": ["A Bader charge is not an oxidation state: in a salt it's usually smaller, and in an alloy it also counts how the atoms share the space.", "Our own script averages the atoms' charges, and gives any maximum of the density on a bond between two like atoms of a non-metal or metalloid to those atoms.", "Electrons between the atoms, as in an electride, count as an atom's unless the density has a maximum there."], "structure": {"origin_choice": 2, "cell": {"a": 5.68, "c": 7.24}, "sites": [["Y", "2c", 0.25, 0.25, 0.0319], ["Cu", "8j", 0.0226, 0.0226, 0.6786], ["P", "2c", 0.25, 0.25, 0.4688], ["P", "4f", 0.75, 0.25, 0.1535]], "relaxed_in": "r²SCAN", "starting_structure": "a calculated one, made by putting other elements into a structure from the Materials Project or the Crystallography Open Database and relaxing it with the learned potential PET-OMat"}, "values": {"mean_charges_e": {"Y": 1.76, "Cu": 0.2, "P": -0.86}, "mean_basin_volumes_Å3": {"Y": 14.7, "Cu": 12.2, "P": 17.8}}, "ground_state": {"method": "r²SCAN", "program": "our DFT code", "energy_above_hull_meV_per_atom": 61, "magnetic_order": "none"}, "run_times": {"this_property": ["Our DFT code, r²SCAN single point with Bader charges (16 atoms, 360 k-points): 37 s on 4 vCPUs (AMD EPYC)."]}}